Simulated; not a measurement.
{"fragment": "SiN(CH3)2", "formula": "SiC2H6N", "face": "CoSi(100)", "about": "Part of a network of reactions for the thermal atomic layer deposition of CoSi on itself. The slab was cut from the crystal at rev-vdW-DF2's lattice (a = 4.419 Å), and is 7.5 Å thick, with its lowest 50% of atoms held and Co and Si outermost. In rev-vdW-DF2 it had the lowest surface energy, by only 1 to 3%, of 29 endings of 6 low-index faces that aren't polar, each in its smallest cell, at chemical potentials midway between those of the film's equilibria with its two neighbouring solids. In rev-vdW-DF2's tests of this slab with Cl, CO and an adatom, a finer k-mesh than the energies' moved an energy of adsorption by up to 0.008 eV (0.5%), a wider cell (where the site was the same) by 0.005 eV (0.3%), and more held layers by 0.01 eV (0.7%), where the percentages are of those energies' mean size. The clean slab has no moment in rev-vdW-DF2, but r²SCAN+rVV10 has a magnetic state that is 20 meV an atom lower, which isn't used.", "method": "Plane-wave PAW DFT. rev-vdW-DF2 made the structures and vibrations, from starts that learned potentials proposed, and r²SCAN+rVV10, optB88-vdW and RPBE are single points on those structures. optB88-vdW is close kin to rev-vdW-DF2, so their agreement shows little, and RPBE has no dispersion, so it binds large fragments too weakly. A star marks what is adsorbed. Each fragment is alone in its cell on a clean face, where a film that grows is crowded and rough. Energies are electronic, with no zero-point energy unless they say so. The slab is Co48Si48, with its lowest 48 atoms held, in a cell of 1.17 nm² by 25 Å, with a dipole correction. Its k-mesh is 2×2 shifted for structures and 3×3 for energies, which are extrapolated from a Gaussian smearing of 0.2 eV. Each energy had a search for lower electronic states. rev-vdW-DF2's also tested for a magnet, and the other methods have spin only where it found one. Free molecules and solids were relaxed in rev-vdW-DF2 too, in cells and meshes of their own, and each method has one cutoff for them and the slab. Atoms count as bonded within 1.22 times the sum of their covalent radii plus 0.1 Å, and hollows of different stacking aren't told apart. Wavenumbers are with the slab held still, so by the reduced mass the stretch of a bond to one of its atoms is too low, by up to about half where that atom is much the lighter.", "search": "The learned potential PET-MAD relaxed 112 starts, which were made by docking it at random sites. It then tried 64 changes to the lowest. Another learned potential relaxed 144 more starts. DFT relaxed 5 of the proposed structures.", "known_errors": ["Against 9 binding energies of H, O and small molecules on Ru, Rh and Ir, derived from measurements, the mean absolute error was 0.33 eV (29% of the mean size) in rev-vdW-DF2, 0.49 (43%) in r²SCAN+rVV10, 0.33 (29%) in optB88-vdW and 0.29 (25%) in RPBE. In rev-vdW-DF2, all of them were too strong. RPBE's error is mostly that of NH₃ and two alkanes, which it binds too weakly or not at all. In rev-vdW-DF2, 7 differences between them of over 0.2 eV (0.61 on average) were 25% off, and 100% had the right sign. So rev-vdW-DF2 missed our pass mark (0.2 eV and 25%, with differences under 50% off and 85% right in sign). Trends between faces are barely tested. No measured case had a halogen, a precursor or a large ligand, or was on Mo or a compound.", "A random 75 early fragments were searched again, about three times as hard and from another seed. In rev-vdW-DF2 that found a state over 0.1 eV lower (3% of a mean formation energy) in 6 of them, by at most 0.8 eV. The larger ones among them had had about 50 to 65 starts on PET-MAD, where later ones have 112."], "first_starts_that_became_something_else_on_PET-MAD": {"N(CH3)2* + Si*": 1}, "formation_energy_eV": {"reaction": "2 CH4(g) + NH3(g) + SiH4(g) → SiN(CH3)2* + 4.5 H2(g)", "rev-vdW-DF2": 0.65, "r²SCAN+rVV10": 0.87, "optB88-vdW": 0.74, "RPBE": 2.09, "range": "1.44 eV, 132% of their mean size (0.22 eV without RPBE)", "signs": "agree"}, "in_rev-vdW-DF2": {"bonded": "N to 1 Co; Si to 2 Co and 2 Si", "bonds_to_the_slab_Å": {"N5–Co(s)": [2.07], "Si10–Co(s)": [2.29, 2.45], "Si10–Si(s)": [2.58, 2.59]}, "own_bonds_Å": {"C1–N5": 1.48, "N5–C6": 1.48, "N5–Si10": 1.95}, "bader_charge_e": 0.1, "bader_charges_e": {"C1": 0.3, "N5": -1.24, "C6": 0.29, "Si10": 0.68}, "work_function_eV": {"clean": 4.79, "with_it": 4.33}, "d_band_centre_of_the_bonded_atoms_when_clean_eV": -1.15, "largest_move_of_a_slab_atom_Å": 0.2, "wavenumbers_cm-1": "100 104 147 176 211 245 250 270 315 340 436 492 882 1001 1066 1099 1127 1190 1381 1406 1415 1423 1436 1440 2894 2902 2963 2975 2986 3005", "poses_and_their_eV_above_it_on_the_structures_mesh": [["N to 1 Co; Si to 2 Co and 2 Si", 0.0], ["Si to 2 Co and 2 Si", 0.02], ["Si to 2 Co and 2 Si", 0.06], ["N to 1 Co; Si to 3 Co and 2 Si", 0.09]], "structure_Å": "C1 0.00 0.00 2.89; H2 -0.10 0.57 3.83; H3 -1.00 -0.13 2.45; H4 0.41 -1.00 3.12; N5 0.90 0.70 1.95; C6 2.20 0.90 2.64; H7 2.64 -0.08 2.88; H8 2.05 1.48 3.57; H9 2.90 1.45 1.99; Si10 0.15 2.37 1.27; Co(s) 1.02 -0.23 0.11; Co(s) 0.46 2.16 -0.99; Si(s) -1.15 0.61 -0.12; Si(s) 2.01 3.78 0.16; Co(s) -1.91 2.76 0.01"}, "run_times": ["a search for a fragment's poses with the learned potential PET-MAD (106 atoms): 865 s on 16 vCPUs (AMD EPYC).", "relaxations with a learned potential, and not DFT (106 atoms): 27 s on one shared H100.", "rev-vdW-DF2 relaxation of a slab, 6 runs (96 to 106 atoms): 26 to 400 s each on 16 vCPUs (AMD EPYC).", "rev-vdW-DF2 single point on a slab, with a search for lower electronic states, 4 runs (96 to 106 atoms): 18 to 802 s each on 16 vCPUs (AMD EPYC).", "r²SCAN+rVV10 single point on a slab, with a search for lower electronic states, 2 runs (96 to 106 atoms): 173 to 225 s each on 16 vCPUs (AMD EPYC).", "optB88-vdW single point on a slab, with a search for lower electronic states, 2 runs (96 to 106 atoms): 42 to 93 s each on 16 vCPUs (AMD EPYC).", "RPBE single point on a slab, with a search for lower electronic states, 2 runs (96 to 106 atoms): 36 to 67 s each on 16 vCPUs (AMD EPYC).", "rev-vdW-DF2 force constants of an adsorbate by finite differences in the DFT code, 2 runs (106 atoms): 690 to 858 s each on 16 vCPUs (AMD EPYC)."]}